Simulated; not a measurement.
{"material": "amorphous In₉₁Mg₉ oxide", "family": "amorphous oxide semiconductors", "design": {"base": "In", "second": "Mg", "second_percent": 9, "third": null, "third_percent": 0, "fourth": null, "fourth_percent": 0}, "nominal_atomic_percent": {"In": 37.07, "Mg": 3.67, "O": 59.27}, "method": "One cell of this glass, which learned potentials quenched from the melt and DFT then relaxed. One cell's values scatter about the glass's. Springs kept the hot anions from pairing. So fast a quench leaves more disorder than a real glass has, and the composition may really crystallise or unmix. VASP then calculated the cells in r²SCAN+rVV10 at one k-point, without spin. A cell counts as relaxed if no force is over 0.15 eV/Å. A learned potential proposes how the ions follow a strain or a field, and directions in which it slides are pinned. That can leave one cell's modulus a fifth too high. The moduli are Voigt's averages, an upper bound. Neighbours are counted within 1.32 times the cation's usual distance to its three nearest anions, and their means are over the cations. The mean bond length averages each kind of bond's median. The formation energy is from the elements' crystals and molecules, whose runs had their own cutoff and k-meshes, with no correction. The electrons' responses are plain r²SCAN's. ε∞ is from our DFT code, by perturbation theory on a 3×3×3 mesh, with the cells as VASP had relaxed them. The ions' part of κ is VASP's, with Born charges from a finite field at one k-point. The spectrum is VASP's, of independent electrons on a 3×3×3 mesh, with the empty bands raised by HSE06's shift. Tauc's line is fitted where α is 30,000 to 200,000 per cm, and no gap is given where it ends well below the cells' lowest transitions. The index is at 633 nm, from our DFT code's ε∞, with that spectrum's dispersion.", "check_against_measurements": {"summary": "Against measurements on dense films and bulk glasses of oxides and oxynitrides, this method's mean error, and its root-mean-square error in a change, were: density 1% low and 5% (45 cases); Young's modulus 18% low and 21% (29 cases); index 1% high and 3% (34 cases); dielectric constant κ 3% low and 37% (76 cases); Tauc gap 13% low and 23% (31 cases, and 1 with no value). Over amorphous materials of all sorts, they were 1% high and 2% for 50 bond lengths, and 1% high and 13% for 53 coordination numbers. No formation energy or thermal conductivity was compared. Those cases had ε∞ from VASP's finite field at one k-point, so the index and κ with our DFT code's ε∞ haven't been compared with measurements.", "properties": {"density": {"bar": "met", "least_change_taken_as_resolved": "12%"}, "Young's modulus": {"bar": "missed, with an error in a change of 21% (23% among films), against a bar of 11% and 64% for predicting no change", "least_change_taken_as_resolved": "26%"}, "refractive index": {"bar": "missed, with an error in a change of 4.1% among films, against a bar of 3.5% and 19% for predicting no change", "least_change_taken_as_resolved": "7%"}, "dielectric constant κ": {"bar": "missed, with an error in a change of 37% (45% among films), against a bar of 15% and 90% for predicting no change", "least_change_taken_as_resolved": "57%"}, "mean bond length": {"bar": "missed, with an error in a change of 2.7% among films, against a bar of 2% and 22% for predicting no change", "least_change_taken_as_resolved": "4%"}, "mean coordination number": {"bar": "missed, with an error in a change of 13% (15% among films), against a bar of 10% and 69% for predicting no change", "least_change_taken_as_resolved": "17%"}}}, "atoms_in_the_cell": {"In": 38, "Mg": 3, "O": 60}, "density_g_per_cm3": 6.713, "youngs_modulus_gpa": 112.894, "mean_coordination": 5.707, "mean_bond_length_angstrom": 2.164, "formation_energy_ev_per_atom": -1.848, "static_dielectric_constant": 17.314, "refractive_index": 2.186, "bulk_modulus_gpa": 117.605, "shear_modulus_gpa": 42.124, "electronic_dielectric_constant": 4.46, "hse06_gap_between_levels_at_gamma_ev": 2.12, "failures": [], "structure_from_the_learned_potential": {"cubic_cell_side_angstrom": 11.028, "positions_angstrom": {"In": [[3.677, 2.731, 7.24], [8.117, 5.78, 9.807], [0.248, 0.852, 3.862], [0.113, 4.191, 9.92], [1.669, 4.181, 4.243], [0.639, 2.492, 6.911], [3.65, 1.523, 2.087], [8.049, 8.449, 8.221], [9.003, 3.605, 4.39], [1.825, 8.379, 9.209], [4.8, 8.027, 8.411], [8.044, 6.648, 4.318], [5.9, 1.566, 5.299], [11.02, 9.131, 5.762], [5.694, 0.343, 8.359], [8.316, 4.647, 1.672], [8.452, 0.167, 5.846], [0.974, 10.082, 1.007], [6.163, 9.493, 2.774], [7.29, 1.662, 2.362], [2.223, 1.729, 10.034], [2.667, 4.429, 1.058], [0.174, 6.851, 0.882], [5.659, 8.775, 5.643], [6.304, 5.138, 6.93], [2.649, 6.75, 6.101], [5.601, 3.206, 10.405], [8.609, 2.864, 8.003], [10.216, 1.775, 0.607], [10.26, 10.675, 8.705], [10.241, 5.832, 6.815], [5.355, 6.677, 0.301], [2.707, 10.512, 7.066], [2.851, 9.823, 3.68], [3.029, 5.509, 9.099], [4.19, 9.858, 0.185], [4.968, 4.336, 3.659], [3.064, 7.035, 2.955]], "Mg": [[7.26, 10.006, 0.019], [9.269, 9.596, 2.719], [0.072, 6.784, 3.837]], "O": [[1.637, 6.703, 7.958], [2.599, 8.766, 1.773], [7.1, 4.225, 8.742], [4.547, 10.716, 2.329], [5.283, 3.572, 5.895], [10.466, 0.15, 1.948], [7.028, 4.812, 3.581], [9.185, 2.772, 2.241], [9.549, 5.43, 3.371], [6.786, 6.999, 5.995], [6.231, 9.432, 7.605], [7.924, 1.802, 4.495], [10.571, 4.034, 7.884], [9.875, 7.379, 5.377], [3.019, 3.407, 2.898], [2.301, 2.965, 5.803], [1.549, 5.624, 10.712], [9.251, 9.658, 7.014], [6.919, 3.095, 0.893], [2.665, 0.17, 0.302], [6.558, 10.51, 4.85], [0.241, 0.475, 10.291], [1.98, 1.217, 7.985], [0.804, 5.584, 5.46], [7.208, 1.354, 7.194], [2.198, 3.618, 8.784], [9.821, 5.404, 0.116], [1.969, 0.513, 2.829], [4.555, 8.464, 3.865], [9.886, 10.439, 4.478], [10.949, 2.741, 4.696], [3.728, 8.592, 6.563], [6.588, 7.213, 9.22], [4.423, 0.703, 6.562], [1.691, 8.007, 4.541], [1.351, 5.755, 2.492], [5.835, 8.678, 0.77], [10.658, 8.195, 2.364], [3.482, 5.615, 4.544], [0.464, 8.551, 10.682], [3.659, 7.504, 10.121], [4.602, 4.993, 10.335], [0.824, 9.529, 7.728], [3.531, 9.799, 8.965], [8.459, 4.487, 6.259], [5.414, 2.198, 3.308], [9.409, 2.808, 9.993], [0.98, 2.947, 0.39], [3.733, 2.676, 0.364], [7.281, 6.046, 0.634], [7.687, 10.73, 1.821], [7.784, 8.357, 3.282], [4.802, 2.193, 8.838], [8.613, 9.832, 9.707], [4.317, 5.717, 1.917], [5.794, 0.033, 10.379], [4.38, 6.023, 7.475], [9.3, 6.762, 8.412], [9.952, 1.297, 7.24], [1.553, 10.635, 5.276]]}}, "structure_relaxed_by_dft": {"cubic_cell_side_angstrom": 11.01, "positions_angstrom": {"In": [[3.671, 2.744, 7.203], [8.113, 5.743, 9.803], [0.231, 0.863, 3.839], [0.11, 4.181, 9.91], [1.658, 4.163, 4.204], [0.636, 2.487, 6.889], [3.646, 1.528, 2.104], [8.031, 8.407, 8.185], [8.987, 3.615, 4.413], [1.822, 8.362, 9.186], [4.802, 8.005, 8.378], [8.05, 6.639, 4.365], [5.9, 1.574, 5.3], [0.003, 9.118, 5.739], [5.654, 0.335, 8.354], [8.308, 4.654, 1.688], [8.442, 0.165, 5.845], [0.956, 10.066, 0.995], [6.151, 9.474, 2.766], [7.292, 1.664, 2.372], [2.228, 1.717, 10.002], [2.715, 4.425, 1.017], [0.184, 6.836, 0.886], [5.657, 8.775, 5.628], [6.303, 5.129, 6.94], [2.642, 6.737, 6.077], [5.596, 3.168, 10.383], [8.583, 2.858, 7.987], [10.187, 1.774, 0.601], [10.244, 10.643, 8.684], [10.324, 5.859, 6.861], [5.351, 6.661, 0.279], [2.705, 10.499, 7.046], [2.838, 9.812, 3.665], [3.006, 5.494, 9.066], [4.2, 9.878, 0.175], [4.972, 4.336, 3.661], [3.068, 7.022, 2.943]], "Mg": [[7.265, 10.02, 0.014], [9.247, 9.578, 2.723], [0.071, 6.773, 3.828]], "O": [[1.567, 6.682, 7.914], [2.584, 8.741, 1.764], [7.06, 4.197, 8.755], [4.534, 10.698, 2.332], [5.28, 3.577, 5.888], [10.426, 0.143, 1.935], [7.023, 4.821, 3.599], [9.186, 2.771, 2.248], [9.545, 5.428, 3.379], [6.782, 7.008, 6.037], [6.231, 9.422, 7.595], [7.92, 1.808, 4.503], [10.551, 4.023, 7.877], [9.877, 7.358, 5.396], [3.026, 3.412, 2.874], [2.3, 2.937, 5.755], [1.546, 5.62, 10.683], [9.243, 9.626, 6.998], [6.891, 3.111, 0.919], [2.637, 0.146, 0.276], [6.547, 10.508, 4.84], [0.223, 0.478, 10.265], [1.964, 1.21, 7.962], [0.817, 5.561, 5.437], [7.184, 1.347, 7.203], [2.173, 3.612, 8.737], [9.812, 5.388, 0.135], [1.953, 0.519, 2.804], [4.547, 8.448, 3.86], [9.87, 10.425, 4.47], [10.93, 2.747, 4.685], [3.716, 8.575, 6.551], [6.565, 7.153, 9.184], [4.41, 0.7, 6.531], [1.675, 8.002, 4.532], [1.353, 5.746, 2.484], [5.826, 8.67, 0.744], [10.626, 8.177, 2.363], [3.488, 5.609, 4.531], [0.457, 8.528, 10.658], [3.63, 7.47, 10.06], [4.543, 4.954, 10.355], [0.843, 9.512, 7.712], [3.59, 9.816, 8.949], [8.43, 4.494, 6.282], [5.409, 2.201, 3.311], [9.367, 2.813, 9.983], [0.989, 2.935, 0.381], [3.737, 2.635, 0.358], [7.274, 6.054, 0.642], [7.677, 10.711, 1.828], [7.763, 8.349, 3.328], [4.742, 2.177, 8.825], [8.602, 9.778, 9.684], [4.337, 5.717, 1.914], [5.811, 0.108, 10.392], [4.351, 5.995, 7.453], [9.295, 6.741, 8.423], [9.932, 1.291, 7.221], [1.555, 10.638, 5.258]]}}, "run_times": ["r²SCAN response to a field in our DFT code, 4 runs (98 to 103 atoms): 27 to 35 s each on one H100."]}